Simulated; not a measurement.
{"formula": "Na5Mg2Tl4", "space_group": "P2/m", "property": "Bader charges", "method": {"name": "r²SCAN, with Bader's analysis of the density", "program": "our DFT code", "known_error": "In our tests on over 100 crystals, our DFT code's and VASP's mean charges of an element differed by 0.01 e in the median, and by about 0.3 e at most, in perchlorates, where our DFT code's match a calculation with all the electrons."}, "notes": ["Sites are numbered by element in the order of the structure's list, and are given only where an element's atoms differ by 0.05 e or more.", "A Bader charge is not an oxidation state: in a salt it's usually smaller, and in an alloy it also counts how the atoms share the space.", "Our own script averages the atoms' charges, and gives any maximum of the density on a bond between two like atoms of a non-metal or metalloid to those atoms.", "Electrons between the atoms, as in an electride, count as an atom's unless the density has a maximum there.", "The values leave out spin–orbit coupling."], "values": {"mean_charges_e": {"Na": 0.74, "Mg": 1.22, "Tl": -1.53}, "charges_of_unlike_sites_e": {"Tl1": -1.5, "Tl2": -1.56}, "mean_basin_volumes_Å3": {"Na": 12.6, "Mg": 10.9, "Tl": 54.9}}, "structure": {"cell": {"a": 8.565, "b": 3.442, "c": 10.364, "beta": 95.13}, "sites": [["Na", "1a", 0, 0, 0], ["Na", "2m", 0.0336, 0, 0.3407], ["Na", "2m", 0.3567, 0, 0.8696], ["Mg", "2m", 0.4158, 0, 0.3661], ["Tl", "2n", 0.2768, 0.5, 0.5814], ["Tl", "2n", 0.2898, 0.5, 0.1402]], "relaxed_in": "r²SCAN", "starting_structure": "a calculated one from the Alexandria database"}, "ground_state": {"method": "r²SCAN", "program": "our DFT code", "energy_above_hull_meV_per_atom": 15, "magnetic_order": "none"}, "run_times": {"this_property": ["Our DFT code, r²SCAN single point with Bader charges (11 atoms, 280 k-points): 15 s on 16 vCPUs (Intel Xeon)."]}}